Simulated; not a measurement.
{"formula": "V4Ru3Rh", "space_group": "P4/mmm", "property": "relaxed structure and formation energy", "method": {"name": "r²SCAN", "program": "dft", "known_error": "On magnetic metals in our tests, it missed measured formation enthalpies by 0.08 eV per atom and volumes by 2% on average. Its competing phases and elements may have used any of our builds. Put on one zero, their energies agreed within 0.13 meV per atom in nine of ten, but about one magnetic run in fifty ended in another state."}, "notes": ["A learned potential took the relaxation's first steps, and DFT finished it. No distortion of lower symmetry was looked for, except any that an order of spins or orbitals brings, so the crystal may be unstable against one.", "The hull is built from a list of measured and predicted phases of these elements, in the same method. Most of those were relaxed by a learned potential and then loosely by DFT, which in a few left the potential's cell as it was.", "In our tests the cohesive energies of 22 transition metals missed by 0.4 eV per atom on average, and a compound carries its elements' errors in proportion.", "The states at the Fermi level are averaged over about 0.1 eV.", "A label such as V1 counts that element's sites, in the structure's order.", "The formation energy is relative to bcc V, hcp Ru and fcc Rh.", "Our list of phases has no other structure of this formula, so none was compared.", "r²SCAN can give a metal moments that are too large, or that the real one lacks, and can choose the wrong order."], "structure": {"cell": {"a": 2.892, "c": 12.972}, "sites": [["V", "2g", 0, 0, 0.1218], ["V", "2g", 0, 0, 0.3679], ["Ru", "1c", 0.5, 0.5, 0], ["Ru", "2h", 0.5, 0.5, 0.2406], ["Rh", "1d", 0.5, 0.5, 0.5]], "relaxed_in": "r²SCAN", "before_relaxation": {"source": "a calculated one from the Alexandria database", "space_group": "P4/mmm", "cell": {"a": 2.892, "c": 13.187}, "sites": [["V", "2g", 0, 0, 0.1223], ["V", "2g", 0, 0, 0.3671], ["Ru", "1c", 0.5, 0.5, 0], ["Ru", "2h", 0.5, 0.5, 0.2373], ["Rh", "1d", 0.5, 0.5, 0.5]]}}, "values": {"formation_energy_eV_per_atom": -0.288, "energy_above_hull_meV_per_atom": 69, "cohesive_energy_eV_per_atom": 5.67, "band_gap_eV": 0.0, "states_at_fermi_level_per_eV_per_atom": 0.79, "unenhanced_sommerfeld_coefficient_mJ_per_K2_per_mol_of_atoms": 1.86, "density_g_per_cm3": 9.34, "volume_Å3_per_atom": 13.56, "magnetic_order": "antiferromagnetic", "kind_of_order_is_decided_in_this_method": true, "net_moment_μB_per_formula_unit": 0.0, "dimensions_of_bonding": 3, "is_polar": false, "nearest_neighbours_Å": {"V–Ru": 2.56, "V–Rh": 2.67}, "neighbours": {"V1": "8 Ru (4 at 2.56 and 4 at 2.58 Å) and 6 V (4 at 2.89, 1 at 3.16 and 1 at 3.19 Å)", "V2": "4 Ru at 2.63 Å, 4 Rh at 2.67 Å and 5 V (4 at 2.89 and 1 at 3.19 Å)", "Ru1": "8 V at 2.58 Å and 6 Ru (4 at 2.89 and 2 at 3.12 Å)", "Ru2": "8 V (4 at 2.56 and 4 at 2.63 Å) and 5 Ru (4 at 2.89 and 1 at 3.12 Å)", "Rh": "8 V at 2.67 Å and 4 Rh at 2.89 Å [cuboctahedron]"}, "shortest_distances_of_other_pairs_Å": {"Ru–Rh": 3.36}, "lowest_mixture_of_other_formulas": [{"formula": "V5Ru3", "space_group": "Cmmm", "share_of_atoms": 0.583, "formation_energy_eV_per_atom": -0.367, "structure_is_from": "Alexandria"}, {"formula": "V3Ru5", "space_group": "Pbam", "share_of_atoms": 0.25, "formation_energy_eV_per_atom": -0.29, "structure_is_by_analogy": true}, {"formula": "VRh3", "space_group": "P6_3/mmc", "share_of_atoms": 0.167, "formation_energy_eV_per_atom": -0.424, "structure_is_from": "the Materials Project"}], "energy_above_that_mixture_meV_per_atom": 69}, "notes_on_the_results": {"notes": ["The VRh₃ in the mixture lies 9 meV per atom below a measured form, which is in space group Pm-3m (COD 1523066)."]}, "run_times": {"relaxation_and_ground_state": ["The learned potential PET-OMat, first guess at the structure, which DFT may not use (8 atoms): 7 s on 4 vCPUs (AMD EPYC).", "r²SCAN single point, 21 runs: from 10 s (8 atoms, 98 k-points, spin-polarised) to 2.0 min (16 atoms, 200 k-points, spin-polarised, light settings) on 4 vCPUs (Intel Xeon), summing to 21 min.", "r²SCAN single point, 7 runs (16 atoms, 200 k-points, spin-polarised, light settings): 9 to 40 s each on 16 vCPUs, summing to 2.5 min.", "r²SCAN relaxation, 3 runs (8 atoms, spin-polarised): from 10 s (324 k-points, 5 steps) to 20 s (864 k-points, 4 steps) on 16 vCPUs, summing to 43 s.", "r²SCAN single point, 2 runs (16 atoms, spin-polarised, light settings): 78 s (200 k-points) and 1.9 min (196 k-points) on 4 vCPUs (Intel Xeon).", "r²SCAN single point (16 atoms, 200 k-points, spin-polarised, light settings): 36 s on 16 vCPUs (Intel Xeon).", "r²SCAN single point with band energies (8 atoms, 864 k-points, bands at 213 k-points, spin-polarised): 29 s on 16 vCPUs (Intel Xeon).", "Together these used 2.7 vCPU-hours."]}}